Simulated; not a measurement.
{"formula": "Mn3Au7", "space_group": "C2/m", "property": "Bader charges", "method": {"name": "r²SCAN, with Bader's analysis of the density", "program": "our DFT code", "known_error": "In our tests on over 100 crystals, our DFT code's and VASP's mean charges of an element differed by 0.01 e in the median, and by about 0.3 e at most, in perchlorates, where our DFT code's match a calculation with all the electrons."}, "notes": ["Sites are numbered by element in the order of the structure's list, and are given only where an element's atoms differ by 0.05 e or more.", "A Bader charge is not an oxidation state: in a salt it's usually smaller, and in an alloy it also counts how the atoms share the space.", "Our own script averages the atoms' charges, and gives any maximum of the density on a bond between two like atoms of a non-metal or metalloid to those atoms.", "Electrons between the atoms, as in an electride, count as an atom's unless the density has a maximum there.", "The values leave out spin–orbit coupling.", "The remaining notes are on the crystal's structure and ground state.", "r²SCAN can give a metal moments that are too large, or that the real one lacks, and can choose the wrong order."], "structure": {"cell": {"a": 14.741, "b": 4.106, "c": 5.753, "beta": 103.84}, "sites": [["Mn", "2a", 0, 0, 0], ["Mn", "4i", 0.1992, 0, 0.6118], ["Au", "2c", 0, 0, 0.5], ["Au", "4i", 0.2019, 0, 0.1184], ["Au", "4i", 0.3955, 0, 0.6898], ["Au", "4i", 0.4019, 0, 0.1939]], "relaxed_in": "r²SCAN", "starting_structure": "a calculated one from the Alexandria database"}, "values": {"mean_charges_e": {"Mn": 1.03, "Au": -0.44}, "charges_of_unlike_sites_e": {"Mn1": 1.07, "Mn2": 1.01, "Au1": -0.39, "Au2": -0.52, "Au3": -0.48, "Au4": -0.35}, "mean_basin_volumes_Å3": {"Mn": 11.3, "Au": 19.3}}, "ground_state": {"method": "r²SCAN", "program": "our DFT code", "energy_above_hull_meV_per_atom": 44, "magnetic_order": "antiferromagnetic"}, "run_times": {"this_property": ["Our DFT code, r²SCAN single point with Bader charges (20 atoms, 288 k-points, spin-polarised): 2.0 min on 16 vCPUs (Intel Xeon)."]}}